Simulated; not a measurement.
{"conductor": "Ag (fcc)", "boundary": "Σ19 (331)[1-10] symmetric tilt boundary", "disorientation_deg": 26.5, "series": ["The resistance of grain boundaries in Ag (fcc): symmetric tilt about [1-10]", "The resistance of the Σ19 (331)[1-10] symmetric tilt boundary in cubic conductors"], "method": "Landauer transmission at zero bias between two semi-infinite perfect crystals, from plane-wave PAW DFT in our DFT code, in r²SCAN, PBEsol and LAK (the meta-GGA of Lebeda, Aschebrock and Kümmel), all on one structure. The junction's potential comes from a slab of 118 atoms, with about 15 Å or more of each crystal, k-points that span 38 Å or more, a Gaussian smearing of 0.1 eV and no search for lower electronic states. Each crystal's potential comes from a bulk run of its own. The plane waves fade out smoothly around 420 eV in r²SCAN, 330 eV in PBEsol and 570 eV in LAK. The conductance per area, G, is averaged over the electrons' energies at 300 K, with the atoms at rest, and is summed over 659 inequivalent k-points in r²SCAN, which the program refined. With G₁ and G₂ the perfect crystals' ballistic conductances, the specific resistance is 1/G − (1/G₁ + 1/G₂)/2, a formula that takes the arriving electrons' directions to be randomised. 1 fΩ m² is 10⁻¹⁵ Ω m². In r²SCAN, PBEsol and LAK we left out the program's second self-consistent run, at 300 K and on refined k-points.", "structure_found_by": "The clean boundary is flat, ordered and at 0 K. 5,327 trials on interatomic potentials, ranked by the learned potential PET-MAD, proposed its forms. r²SCAN relaxed the best in a periodic bicrystal, whose boundaries are about 13 Å apart, and this is the lowest that ended soundly, or the simplest that ties with it. It was then set between two perfect crystals at r²SCAN's lattice, which were held at the offset of that bicrystal's grains, and r²SCAN relaxed the 26 Å between them again, in a slab with about 7 Å or more of each.", "tests": "On 15 ordered grain boundaries in 11 conductors, 25 Å of each crystal in the slab changed the resistance by at most 0.5%. Relaxing a region about 10 Å thicker around each of those boundaries changed its resistance by at most 2%. As a second code, SIESTA with TBtrans repeated 200 of our smaller ordered boundaries in PBEsol, on the same structures and by the same formula. Of those, 95 had a guest, and 183 were drawn at random. It gave no result on 2 more. Our DFT code's whole resistance differed from SIESTA's by a median 1.3%, and by at most 20%.", "lab_check": "This method missed its lab check. As a share of what measured polycrystals show for each boundary crossed, which is itself uncertain by up to twofold, the median resistance of clean coincidence boundaries was about 90% in Al, 20% in Cu and 20% in Ni. Against less certain measurements it was about 50% in Au and 80% in Mo. Aluminium's coherent twin resisted 9 times as much as in its one measurement, in each of two programs. Earlier studies by this method missed too, as real boundaries in bulk metals resisted more than the calculated ones.", "results": {"r²SCAN": {"specific_resistance_fOhm_m2": 0.236, "conductance_per_fOhm_m2": 0.7389, "perfect_crystal's_ballistic_conductance_per_fOhm_m2": 0.895, "percent_of_channels_reflected": 17.4, "program's_estimate_of_the_k_sum's_error_in_the_conductance_percent": 0.4}, "PBEsol": {"specific_resistance_fOhm_m2": 0.257, "conductance_per_fOhm_m2": 0.7254, "perfect_crystal's_ballistic_conductance_per_fOhm_m2": 0.891, "percent_of_channels_reflected": 18.6, "program's_estimate_of_the_k_sum's_error_in_the_conductance_percent": 0.5}, "LAK": {"specific_resistance_fOhm_m2": 0.226, "conductance_per_fOhm_m2": 0.7449, "perfect_crystal's_ballistic_conductance_per_fOhm_m2": 0.896, "percent_of_channels_reflected": 16.8, "program's_estimate_of_the_k_sum's_error_in_the_conductance_percent": 0.4}}, "range_across_methods_as_percent_of_their_mean": 12.9, "resistivity_that_one_such_boundary_across_a_line_every_10_nm_would_add_uOhm_cm": {"r²SCAN": 2.36, "PBEsol": 2.57, "LAK": 2.26}, "copper_calculated_likewise": {"boundary": "Σ19 (331)[1-10] symmetric tilt boundary", "specific_resistance_fOhm_m2": {"r²SCAN": 0.256, "PBEsol": 0.253, "LAK": 0.265}, "this_boundary's_over_that": {"r²SCAN": 0.92, "PBEsol": 1.0, "LAK": 0.85}}, "the_boundary": {"about": "In r²SCAN, for the clean boundary in the periodic bicrystal. A bond joins atoms within 3.5 Å. An atom is disturbed if its neighbours lie, as a root mean square, over a tenth of the shortest bond from their places in either grain.", "lattice_constants_A": [4.105, 4.105, 4.105], "energy_J_m2": 0.492, "excess_volume_A3_per_A2": 0.28, "repeat's_area_A2": 36.7, "the_boundary's_plane_is": "a glide plane", "disturbed_atoms_per_nm2": 32.7, "net_bonds_missing_per_nm2": 16.3, "shortest_distances_A": {"bicrystal": {"Ag–Ag": 2.75}, "bulk": {"Ag–Ag": 2.9}}}, "its_electrons": {"method": "r²SCAN", "percent_reflected_at_0.15_eV_below_the_Fermi_level_at_it_and_0.15_eV_above": [16, 17, 19], "least_and_most_Bader_charge_e": {"between_the_crystals": {"Ag": [-0.02, 0.01]}, "in_the_lower_crystal": {"Ag": 0.0}}}, "structure": {"repeat_in_the_plane_A": [[2.9027, 0.0, 0.0], [0.0, 12.6526, 0.0]], "lower_crystal": {"fills_the_heights_below_A": 0.609, "vectors_A": [[-2.9027, 0.0, 0.0], [-1.4514, -6.3263, 0.0], [1.4514, 2.3307, 0.9418]], "atoms_A": [["Ag", 1.451, 3.163, 6.731]]}, "atoms_between_A": [["Ag", 1.451, 1.836, 1.074], ["Ag", 0.0, 8.158, 1.078], ["Ag", 0.0, 4.171, 2.019], ["Ag", 1.451, 10.486, 2.024], ["Ag", 1.451, 6.498, 2.97], ["Ag", 0.0, 0.171, 2.957], ["Ag", 0.0, 8.809, 3.913], ["Ag", 1.451, 2.51, 3.893], ["Ag", 1.451, 11.142, 4.833], ["Ag", 0.0, 4.834, 4.845], ["Ag", 0.0, 0.848, 5.756], ["Ag", 1.451, 7.137, 5.816], ["Ag", 1.451, 3.191, 6.72], ["Ag", 0.0, 9.456, 6.729], ["Ag", 1.451, 11.826, 7.614], ["Ag", 0.0, 5.494, 7.722], ["Ag", 0.0, 1.524, 8.566], ["Ag", 1.451, 7.775, 8.677], ["Ag", 0.0, 10.148, 9.481], ["Ag", 1.451, 3.841, 9.565], ["Ag", 1.451, 12.493, 10.397], ["Ag", 0.0, 6.197, 10.71], ["Ag", 0.0, 2.054, 11.434], ["Ag", 1.451, 8.585, 11.454], ["Ag", 0.0, 10.893, 12.235], ["Ag", 1.451, 4.279, 12.324], ["Ag", 1.451, 0.494, 13.367], ["Ag", 1.451, 6.82, 13.556], ["Ag", 1.451, 10.605, 14.599], ["Ag", 0.0, 4.567, 14.689], ["Ag", 1.451, 2.259, 15.469], ["Ag", 0.0, 8.38, 15.489], ["Ag", 0.0, 12.523, 16.213], ["Ag", 1.451, 6.167, 16.527], ["Ag", 1.451, 10.167, 17.359], ["Ag", 0.0, 3.822, 17.442], ["Ag", 1.451, 1.449, 18.247], ["Ag", 0.0, 7.85, 18.357], ["Ag", 0.0, 11.82, 19.202], ["Ag", 1.451, 5.5, 19.309], ["Ag", 1.451, 9.517, 20.203], ["Ag", 0.0, 3.13, 20.194], ["Ag", 0.0, 7.174, 21.167], ["Ag", 1.451, 0.811, 21.107], ["Ag", 1.451, 4.816, 22.09], ["Ag", 0.0, 11.161, 22.078], ["Ag", 0.0, 2.483, 23.011], ["Ag", 1.451, 8.836, 23.03], ["Ag", 1.451, 0.171, 23.954], ["Ag", 0.0, 6.497, 23.966], ["Ag", 0.0, 10.498, 24.904], ["Ag", 1.451, 4.159, 24.899], ["Ag", 1.451, 8.163, 25.849], ["Ag", 0.0, 1.832, 25.845]], "upper_crystal": {"fills_the_heights_above_A": 26.314, "vectors_A": [[2.9027, 0.0, 0.0], [1.4514, 6.3263, 0.0], [-1.4514, -2.3307, 0.9418]], "atoms_A": [["Ag", 1.451, 9.489, 20.192]]}}, "run_times": ["r²SCAN relaxation between two leads, in our DFT code (82 atoms): 48 s on 32 vCPUs (AMD EPYC).", "r²SCAN transmission in our DFT code (118 atoms): 79 s on one H100.", "PBEsol transmission in our DFT code (118 atoms): 60 s on one H100.", "LAK transmission in our DFT code (118 atoms): 76 s on one H100."]}